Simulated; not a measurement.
{"formula": "V2Ni6Pd", "space_group": "C2/m", "property": "magnetic ground state among collinear orders", "method": {"name": "r²SCAN", "program": "dft", "known_error": "On metals of V to Ni other than oxides and halides in our tests, it told rightly whether a magnet has a net moment or is an antiferromagnet in 82 of 96, made strong magnets' net moments 14% too large on average, and gave moments to 13 of 22 that have no magnetic order. Its competing phases and elements may have used any of our builds. Put on one zero, their energies agreed within 0.13 meV per atom in nine of ten, but about one magnetic run in fifty ended in another state."}, "values": {"magnetic_order": "none", "kind_of_order_is_decided_in_this_method": true, "net_moment_μB_per_formula_unit": 0.0}, "structure": {"cell": {"a": 8.071, "b": 3.518, "c": 7.609, "beta": 108.98}, "sites": [["V", "4i", 0.3199, 0, 0.7625], ["Ni", "4i", 0.0039, 0, 0.3382], ["Ni", "4i", 0.3334, 0, 0.1187], ["Ni", "4i", 0.3341, 0, 0.4462], ["Pd", "2a", 0, 0, 0]], "relaxed_in": "r²SCAN", "starting_structure": "a calculated one from the Alexandria database"}, "ground_state": {"method": "r²SCAN", "program": "dft", "energy_above_hull_meV_per_atom": 46}, "notes_on_the_results": {"notes": ["No lower state came from starting with parallel or opposed spins."]}}